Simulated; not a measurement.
{"material": "amorphous SiO₂/largely crystalline HfO₂ with an oxide layer of 50% Ce and 50% Mg", "family": "dipole layers between amorphous silica and largely crystalline hafnia", "design": {"dopant": "Ce", "codopant": "Mg", "share": 50}, "added_cations_1e14_per_cm2": {"Ce": 3.63, "Mg": 3.63}, "method": "Learned potentials made this structure. NEP89 quenched the two films, and PET-MAD relaxed them, and then, with every mass set to 25 u, melted the middle of the stack at 5000 K, held it at 3200 K for 4.5 ps, cooled it to 1400 K in 9 ps and then to 100 K, and relaxed it. r²SCAN at 500 eV (PAW, Γ point, dipole correction) then relaxed it for up to 12 steps, towards 0.12 eV/Å. Atoms tagged 0 stayed where the potentials put them, and those tagged 2 moved as one body. The undoped stacks' and crystalline oxides' values were calculated beforehand in the DFT code, with the same PAW files. A threshold shift is the vacuum step of a blank, which is the same stack with a layer of HfO₂, less this stack's.", "check_against_measurements": "This method missed its check: for six elements, differences between mean shifts were 0.32 V off, where 0.25 was allowed and predicting no change gives 0.44. That supports a large change's direction, and not its size. The other quantities are unchecked. No measured shift was compared for Ce.", "limits": "There is no silicon channel, gate metal or fixed charge, and the layer was put at the interface by hand. The potentials have no explicit long-range electrostatics. PET-MAD's energies favour large dipoles more than r²SCAN's do, so it probably exaggerates differences between layers. The slab's free faces can set its gap. The melt's height is fixed by an assumed volume for each oxide, which the added thickness mostly repeats.", "note": "This is one small glass. Its step scatters from glass to glass by 0.6 to 1.2 V, depending on the layer, so only the mean of many is a prediction. A state's shares are as the DFT code divides it among the atoms, and another division would give other shares.", "zero_of_the_shifts": "The blank only adds HfO₂ to HfO₂, which should shift nothing, yet its vacuum step lies 0.26 ± 0.05 V from that of the stack with no layer, for an unknown cause. So the zero of these shifts is unsure by about that much, and those from the blank were mostly more negative than the measured ones.", "threshold_shift_of_all_cells_V": {"mean": -0.422, "standard_error": 0.064, "cells": 125, "mean_from_the_stack_with_no_layer": -0.147}, "r2SCAN": {"vacuum_step_hafnia_less_silica_eV": -1.012, "slab_gap_eV": 0.98, "highest_filled_state_shares": {"Si": 0.04, "O": 0.95, "Hf": 0.0, "Mg": 0.01, "Ce": 0.0}, "lowest_empty_state_shares": {"Si": 0.0, "O": 0.04, "Hf": 0.0, "Mg": 0.0, "Ce": 0.96}, "threshold_shift_V": -1.13, "largest_force_left_eV_per_angstrom": 0.098, "dopants": {"Ce": {"effective_coordination_number": 4.97, "oxygen_bond_angstrom": 2.247, "share_of_its_oxygens_on_Si": 0.32, "share_of_its_oxygens_on_Hf": 0.79}, "Mg": {"effective_coordination_number": 4.8, "oxygen_bond_angstrom": 2.089, "share_of_its_oxygens_on_Si": 0.5, "share_of_its_oxygens_on_Hf": 0.67}}, "Si_O_Si_bridges": 40, "oxygens_on_one_Si": 16, "O_O_bonds": 0}, "structure_from_the_learned_potentials": {"cell_angstrom": [10.5, 10.5, 29.0], "elements": "Si Si O O O Si O Si Si O O Si O O Si O O O O O O Si O O Si Si Si Si O O O Si O O O O Si O Si O O O O O Si O O O Si O O Si O Si O O Si O O O Si O Si O O O O O Si O Si O Hf O Hf O O O O O O O O O Hf Hf Hf Hf O O O O O O O Hf Hf Hf O O O O O Hf Hf O O O O Hf O Hf O O O Hf O Hf Hf O Hf O O Hf O O O O Hf Hf Hf O Hf O O O O O Hf O Hf O O O Mg O O O Mg Mg Ce Ce O Ce O O O O Ce Mg O O O O", "tags": "11010011101110000100101101000010011000100000001101111100010111110011101111111111112121212122211211222122222122221212212212121221212111212111122211111111111111111111", "positions_angstrom": [[5.798, 4.2, 12.822], [5.784, 7.542, 9.568], [6.332, 1.3, 5.278], [3.632, 7.904, 12.152], [5.314, 8.679, 8.485], [4.929, 1.329, 6.131], [9.567, 5.536, 16.144], [7.678, 3.441, 10.556], [10.3, 3.876, 12.259], [9.841, 3.925, 7.005], [7.184, 1.873, 10.501], [7.296, 0.802, 11.746], [1.118, 7.502, 12.276], [1.359, 10.039, 5.524], [8.41, 9.022, 7.472], [3.289, 8.158, 5.704], [5.456, 6.79, 6.501], [3.193, 7.159, 14.629], [3.045, 9.826, 7.717], [9.927, 9.384, 7.043], [4.62, 6.577, 10.06], [8.284, 3.799, 7.466], [1.316, 0.753, 10.211], [1.04, 3.191, 11.528], [10.483, 0.13, 6.169], [10.041, 7.053, 12.248], [7.74, 1.018, 6.052], [6.879, 6.454, 7.195], [4.402, 2.863, 6.211], [0.426, 1.409, 7.039], [3.192, 2.513, 10.365], [3.821, 6.833, 6.484], [3.861, 0.31, 5.441], [6.006, 8.765, 16.408], [6.508, 4.33, 11.319], [8.003, 7.577, 6.867], [0.567, 2.962, 7.431], [3.082, 6.84, 7.962], [1.606, 2.398, 10.24], [7.867, 2.301, 7.038], [8.279, 9.181, 9.064], [9.19, 0.723, 5.298], [6.716, 6.516, 8.814], [3.444, 5.372, 5.857], [4.472, 10.071, 8.49], [1.948, 3.514, 6.856], [7.92, 1.582, 13.02], [3.969, 10.436, 9.998], [2.856, 9.693, 6.087], [10.154, 5.479, 12.202], [5.862, 0.116, 11.9], [3.461, 5.834, 9.177], [6.641, 8.155, 10.834], [5.892, 9.853, 15.228], [8.104, 3.951, 9.058], [0.556, 2.949, 9.049], [3.469, 4.04, 6.807], [8.98, 3.414, 11.473], [7.447, 10.14, 6.834], [8.373, 10.047, 11.533], [4.583, 6.315, 14.404], [2.748, 10.431, 12.289], [2.378, 7.433, 11.229], [9.18, 7.648, 13.482], [3.98, 4.497, 8.312], [5.157, 0.792, 7.665], [2.312, 6.024, 10.341], [5.295, 2.668, 13.02], [2.445, 10.206, 10.693], [7.414, 4.981, 6.77], [8.22, 8.749, 10.596], [9.31, 7.626, 10.903], [9.038, 3.959, 17.516], [5.451, 0.834, 15.86], [7.387, 1.52, 19.486], [5.155, 5.648, 18.752], [9.352, 7.82, 20.023], [2.575, 5.687, 18.877], [0.712, 7.768, 17.872], [4.098, 2.895, 17.744], [0.27, 10.305, 18.809], [0.254, 2.676, 17.558], [2.304, 9.557, 23.714], [7.55, 7.635, 18.054], [2.302, 2.873, 22.188], [3.765, 4.849, 17.418], [5.801, 8.122, 22.194], [9.407, 8.83, 18.329], [4.052, 6.718, 21.708], [5.825, 2.782, 20.11], [9.303, 9.553, 23.719], [7.551, 9.24, 21.901], [2.301, 1.497, 23.661], [9.304, 2.34, 19.987], [2.086, 5.14, 16.31], [4.054, 0.208, 23.286], [2.749, 9.058, 13.962], [0.362, 2.397, 15.356], [2.302, 6.747, 23.664], [0.552, 9.24, 21.898], [0.555, 6.719, 21.707], [5.485, 0.441, 19.095], [0.552, 3.99, 21.896], [5.802, 2.874, 22.188], [7.553, 0.206, 23.287], [2.3, 4.305, 23.715], [7.55, 6.72, 21.708], [7.314, 5.138, 17.289], [4.051, 1.469, 21.704], [7.552, 5.457, 23.287], [0.554, 1.468, 21.703], [9.302, 2.873, 22.188], [8.843, 2.904, 15.707], [5.803, 4.302, 23.718], [7.882, 10.187, 18.7], [4.052, 5.457, 23.289], [7.553, 1.469, 21.704], [5.994, 9.089, 18.408], [0.553, 5.456, 23.286], [9.302, 6.744, 23.661], [0.592, 1.691, 19.324], [4.052, 3.991, 21.9], [2.198, 8.039, 20.134], [9.302, 8.123, 22.192], [4.034, 8.508, 18.295], [4.055, 9.243, 21.897], [9.302, 1.493, 23.657], [5.957, 7.189, 14.096], [2.303, 8.123, 22.191], [4.077, 1.873, 19.536], [0.553, 0.208, 23.284], [4.903, 5.6, 15.856], [3.901, 7.01, 19.629], [0.861, 8.626, 14.627], [5.802, 9.551, 23.722], [2.764, 0.689, 18.372], [9.303, 4.303, 23.716], [2.254, 2.646, 20.072], [9.41, 9.394, 14.585], [5.854, 7.897, 20.082], [3.476, 1.137, 16.486], [5.803, 1.491, 23.656], [7.553, 3.991, 21.898], [5.799, 6.742, 23.663], [0.673, 6.604, 19.642], [2.346, 2.272, 15.456], [7.404, 10.07, 14.648], [4.79, 9.525, 14.102], [5.482, 8.68, 12.485], [4.357, 1.502, 11.657], [7.413, 6.544, 15.802], [0.875, 6.732, 15.902], [7.591, 2.62, 17.936], [7.418, 6.054, 19.483], [9.378, 5.209, 19.109], [10.294, 0.62, 14.881], [2.84, 9.957, 15.768], [4.577, 5.244, 13.146], [7.095, 2.292, 14.764], [2.105, 9.24, 18.478], [6.92, 4.378, 14.032], [9.153, 8.433, 16.252], [2.05, 8.698, 10.243], [0.036, 3.506, 13.796]]}, "structure_after_r2SCAN": {"cell_angstrom": [10.5, 10.5, 29.0], "elements": "Si Si O O O Si O Si Si O O Si O O Si O O O O O O Si O O Si Si Si Si O O O Si O O O O Si O Si O O O O O Si O O O Si O O Si O Si O O Si O O O Si O Si O O O O O Si O Si O Hf O Hf O O O O O O O O O Hf Hf Hf Hf O O O O O O O Hf Hf Hf O O O O O Hf Hf O O O O Hf O Hf O O O Hf O Hf Hf O Hf O O Hf O O O O Hf Hf Hf O Hf O O O O O Hf O Hf O O O Mg O O O Mg Mg Ce Ce O Ce O O O O Ce Mg O O O O", "tags": "11010011101110000100101101000010011000100000001101111100010111110011101111111111112121212122211211222122222122221212212212121221212111212111122211111111111111111111", "positions_angstrom": [[5.654, 4.12, 12.74], [5.752, 7.517, 9.55], [6.332, 1.3, 5.278], [3.537, 7.837, 12.05], [5.314, 8.679, 8.485], [4.929, 1.329, 6.131], [9.179, 5.396, 16.114], [7.63, 3.414, 10.535], [10.242, 3.846, 12.282], [9.841, 3.925, 7.005], [7.266, 1.807, 10.468], [7.279, 0.739, 11.722], [1.03, 7.619, 12.179], [1.359, 10.039, 5.524], [8.41, 9.022, 7.472], [3.289, 8.158, 5.704], [5.456, 6.79, 6.501], [2.919, 6.986, 14.449], [3.045, 9.826, 7.717], [9.927, 9.384, 7.043], [4.598, 6.544, 10.046], [8.284, 3.799, 7.466], [1.256, 0.702, 10.088], [0.882, 2.986, 11.571], [10.483, 0.13, 6.169], [9.995, 7.006, 12.161], [7.74, 1.018, 6.052], [6.879, 6.454, 7.195], [4.402, 2.863, 6.211], [0.426, 1.409, 7.039], [3.11, 2.494, 10.399], [3.821, 6.833, 6.484], [3.861, 0.31, 5.441], [5.64, 8.673, 16.281], [6.365, 4.219, 11.241], [8.003, 7.577, 6.867], [0.567, 2.962, 7.431], [3.082, 6.84, 7.962], [1.534, 2.336, 10.242], [7.867, 2.301, 7.038], [8.279, 9.181, 9.064], [9.19, 0.723, 5.298], [6.716, 6.516, 8.814], [3.444, 5.372, 5.857], [4.472, 10.071, 8.49], [1.948, 3.514, 6.856], [7.852, 1.522, 13.012], [3.924, 10.422, 9.992], [2.856, 9.693, 6.087], [10.34, 5.463, 12.176], [5.828, 0.078, 11.839], [3.437, 5.815, 9.162], [6.602, 8.119, 10.824], [5.59, 9.765, 15.113], [8.104, 3.951, 9.058], [0.556, 2.949, 9.049], [3.469, 4.04, 6.807], [8.848, 3.556, 11.549], [7.447, 10.14, 6.834], [8.349, 9.952, 11.563], [4.314, 6.161, 14.256], [2.545, 10.317, 12.207], [2.29, 7.416, 11.117], [9.026, 7.521, 13.347], [3.98, 4.497, 8.312], [5.157, 0.792, 7.665], [2.248, 5.985, 10.285], [5.201, 2.573, 12.979], [2.357, 10.147, 10.595], [7.414, 4.981, 6.77], [8.181, 8.685, 10.574], [9.253, 7.514, 10.8], [8.655, 3.692, 17.449], [5.124, 0.743, 15.717], [6.955, 1.275, 19.296], [4.76, 5.424, 18.591], [8.905, 7.571, 19.85], [2.176, 5.45, 18.647], [0.288, 7.538, 17.706], [3.704, 2.691, 17.627], [-0.174, 10.065, 18.655], [-0.086, 2.475, 17.444], [1.854, 9.298, 23.549], [7.128, 7.374, 17.871], [1.852, 2.614, 22.024], [3.405, 4.623, 17.238], [5.352, 7.862, 22.03], [8.976, 8.6, 18.166], [3.603, 6.459, 21.544], [5.412, 2.536, 19.937], [8.854, 9.294, 23.554], [7.102, 8.981, 21.737], [1.852, 1.237, 23.496], [8.862, 2.129, 19.779], [1.757, 4.925, 16.073], [3.605, -0.052, 23.121], [2.484, 8.891, 13.817], [0.117, 2.26, 15.302], [1.853, 6.488, 23.499], [0.103, 8.981, 21.734], [0.106, 6.46, 21.543], [5.039, 0.228, 18.866], [0.102, 3.731, 21.731], [5.353, 2.614, 22.024], [7.104, -0.053, 23.122], [1.85, 4.046, 23.55], [7.101, 6.461, 21.543], [6.932, 4.826, 17.191], [3.602, 1.21, 21.54], [7.103, 5.197, 23.123], [0.105, 1.209, 21.538], [8.853, 2.613, 22.024], [8.592, 2.858, 15.553], [5.354, 4.042, 23.553], [7.444, 9.922, 18.602], [3.602, 5.198, 23.125], [7.104, 1.209, 21.539], [5.564, 8.862, 18.264], [0.104, 5.197, 23.122], [8.853, 6.484, 23.497], [0.184, 1.437, 19.197], [3.603, 3.732, 21.736], [1.755, 7.784, 19.964], [8.853, 7.863, 22.028], [3.606, 8.268, 18.132], [3.606, 8.984, 21.732], [8.853, 1.233, 23.492], [5.695, 7.043, 14.014], [1.854, 7.864, 22.027], [3.642, 1.648, 19.398], [0.104, -0.052, 23.12], [4.586, 5.404, 15.699], [3.462, 6.773, 19.459], [0.584, 8.482, 14.598], [5.352, 9.292, 23.558], [2.313, 0.473, 18.246], [8.854, 4.044, 23.551], [1.818, 2.422, 19.925], [9.137, 9.268, 14.477], [5.418, 7.65, 19.922], [3.153, 0.916, 16.392], [5.354, 1.232, 23.491], [7.104, 3.732, 21.734], [5.35, 6.483, 23.499], [0.203, 6.368, 19.482], [2.085, 2.071, 15.33], [7.107, 9.986, 14.545], [4.528, 9.421, 13.96], [5.35, 8.632, 12.411], [4.292, 1.427, 11.594], [7.099, 6.265, 15.675], [0.532, 6.526, 15.745], [7.228, 2.268, 17.665], [6.993, 5.831, 19.336], [8.973, 4.969, 19.01], [9.992, 0.495, 14.843], [2.583, 9.751, 15.63], [4.371, 5.105, 12.988], [6.841, 2.154, 14.722], [1.676, 9.012, 18.324], [6.718, 4.36, 13.985], [8.754, 8.275, 16.088], [2.01, 8.645, 10.086], [-0.092, 3.536, 13.837]]}, "run_times": ["melt and quench of 2 cells with the learned potential PET-MAD, 64 runs (164 atoms): 2,116 to 5,305 s each on 4 vCPUs (AMD EPYC, Intel Xeon).", "r²SCAN relaxation, 128 runs (164 atoms): 418 to 20,547 s each on 16 vCPUs (AMD EPYC, Intel Xeon).", "HSE06 single point, 4 runs (164 atoms): 503 to 865 s each on 16 vCPUs (AMD EPYC, Intel Xeon)."]}